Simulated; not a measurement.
{"formula": "GdRu2", "space_group": "Fd-3m", "property": "Mössbauer parameters", "of": {"nucleus": "155Gd"}, "method": {"name": "r²SCAN", "program": "dft", "known_error": "In our tests its isomer shifts missed 17 measured ones by 0.02 mm/s on average, of a range of 0.7."}, "notes": ["The parameters are for atoms at rest. Velocities are for the γ ray of 86.5 keV.", "The isomer shift is against a source in SmPd₃, from the density at the nucleus by a straight line that is fitted to the measured shifts of 17 sites. Thirteen of those sites are in closely related silicides, and none is in an oxide.", "The remaining notes are on the crystal's structure and ground state.", "r²SCAN can give a metal moments that are too large, or that the real one lacks, and can choose the wrong order."], "caution": "The crystal's structure or ground state is in some doubt; see the notes after the results.", "structure": {"origin_choice": 2, "cell": {"a": 7.582}, "sites": [["Gd", "8a", 0.125, 0.125, 0.125], ["Ru", "16d", 0.5, 0.5, 0.5]], "relaxed_in": "r²SCAN", "starting_structure": "a calculated one from the Materials Project"}, "values": {"sites": {"Gd": {"isomer_shift_mm_per_s": 0.19, "quadrupole_coupling_mm_per_s": 0}}}, "ground_state": {"method": "r²SCAN", "program": "dft", "energy_above_hull_meV_per_atom": 0, "magnetic_order": "ferrimagnetic"}, "notes_on_the_results": {"notes": ["No hyperfine field is given, since in our tests at Eu and Gd its contact part was 3 to 8 times the whole measured field.", "The remaining notes are on the crystal's structure and ground state.", "The ground state leaves out spin–orbit coupling, which is strong on Ru, and can change or remove the moments, and with them the order and any gap."]}, "run_times": {"this_property": ["r²SCAN single point with electric field gradients (6 atoms, 15×15×15 k-mesh, spin-polarised): 27 s on 16 vCPUs (AMD EPYC).", "r²SCAN single point with electric field gradients (6 atoms, 12×12×12 k-mesh, spin-polarised): 44 s on 4 vCPUs (AMD EPYC).", "Together these used 10 vCPU-minutes."]}}